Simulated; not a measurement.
{"formula": "Cu2SiS3", "space_group": "Imm2", "property": "dielectric response", "method": {"name": "r²SCAN perturbation theory, at 0 K", "program": "dft", "known_error": "In our tests against measurements, in r²SCAN, electronic permittivities over 5, in transition metals' compounds, were typically 16% too high (12 crystals), and static ones under 20 in those compounds were 13% off (10, mostly measured at room temperature)."}, "notes": ["In our tests on crystals that have gaps under 1.5 eV and no Pb or Bi, the electronic permittivity was up to 40% off.", "Our six compounds of Cu had electronic permittivities 15 to 38% too high.", "The indices and the reflectance, at normal incidence, hold well below the gap and above the vibrations, and the polarisability is by Clausius and Mossotti's relation. A single permittivity is a mean over directions, and the single index and the reflectance follow from the mean electronic permittivity. The principal indices are listed lowest first, and the birefringence is their spread.", "Tensors have x along a and y in the plane of a and b, and a Born tensor is that of the atom at its site's listed position, with a row for each direction of the field. An element's sites are numbered in the structure's order.", "The listed frequencies are harmonic, at Γ and transverse, with each degenerate set given once. Stability away from Γ wasn't calculated.", "The static permittivity is for a cell that keeps its shape, so it leaves out any part from a piezoelectric strain.", "The remaining notes are on the crystal's structure and ground state.", "r²SCAN puts Cu's and Ag's filled d levels too high, so such a compound's gap is typically 0.6 to 1.1 eV too narrow, and can close."], "caution": "Some of these results are doubtful; see the notes after them.", "values": {"static_permittivity": 10.6, "electronic_permittivity": 8.37, "ionic_permittivity": 2.25, "refractive_index": 2.89, "principal_refractive_indices": [2.882, 2.883, 2.914], "birefringence": 0.032, "reflectance_below_the_gap": 0.236, "electronic_polarisability_Å3_per_formula_unit": 17.8, "static_permittivity_tensor": [[13.0, 0, 0], [0, 9.72, 0], [0, 0, 9.14]], "electronic_permittivity_tensor": [[8.49, 0, 0], [0, 8.31, 0], [0, 0, 8.31]], "born_charges_e": [{"site": "Cu", "mean": 0.63, "tensor": [[0.68, 0, 0], [0, 0.64, 0.1], [0, -0.24, 0.58]]}, {"site": "Si", "mean": 3.06, "tensor": [[3.71, 0, 0], [0, 3.3, 0], [0, 0, 2.15]]}, {"site": "S1", "mean": -1.67, "tensor": [[-3.3, 0, 0], [0, -0.8, 0], [0, 0, -0.9]]}, {"site": "S2", "mean": -1.33, "tensor": [[-0.89, 0, 0], [0, -1.89, -0.56], [0, -0.45, -1.21]]}], "infrared_active_frequencies_cm-1": [105, 115, 127, 172, 180, 271, 275, 293, 307, 314, 362, 511, 557], "permittivity_that_each_adds": [0.0, 0.01, 0.01, 0.07, 0.03, 0.27, 0.0, 0.08, 0.09, 1.22, 0.01, 0.14, 0.31], "other_optical_frequencies_cm-1": [73, 280], "highest_polar_longitudinal_frequency_cm-1": 588}, "structure": {"cell": {"a": 3.634, "b": 10.918, "c": 5.274}, "sites": [["Cu", "4d", 0, 0.3368, 0], ["Si", "2a", 0, 0, 0.032], ["S", "2b", 0, 0.5, 0.2756], ["S", "4d", 0, 0.1629, 0.242]], "relaxed_in": "r²SCAN", "starting_structure": "a calculated one from the Open Quantum Materials Database"}, "ground_state": {"method": "r²SCAN", "program": "dft", "energy_above_hull_meV_per_atom": 17, "magnetic_order": "none"}, "notes_on_the_results": {"notes": ["The k-mesh may be coarse for the vibrations. It wasn't refined further, since a small error in their forces would change the static permittivity by under 4%.", "The least direct gap is only 0.45 eV in r²SCAN, whose gaps are usually too narrow, so the electronic permittivity and the figures that grow with it may be too large. In our tests r²SCAN's ε∞ was 7% above measurement in GaAs, but 29% in Cu₂O, whose band edge has d states.", "Of the 2.25 that the ions add to the mean permittivity, 1.22 comes from the vibration at 314 cm⁻¹ (kinetic energy 52% S and 48% Si), 0.31 from that at 557 cm⁻¹ (61% Si and 38% S) and 0.27 from that at 271 cm⁻¹ (74% S and 21% Cu). The polar vibrations' mean frequency, weighted by what each adds and taken over inverse squares, is 323 cm⁻¹. That leaves out those under 180 cm⁻¹, which together add only 0.09.", "The lowest optical vibration's kinetic energy is 81% Cu and 19% S, and the highest one's 61% Si and 38% S.", "The remaining notes are on the crystal's structure and ground state.", "Another structure of this formula, one from the Materials Project in space group Cc, lies 11 meV per atom below the crystal."]}, "run_times": {"this_property": ["r²SCAN DFPT Γ-point phonons, permittivity and Born charges with their ground state (6 atoms, 360 k-points, further k-points of its own for the field's response): 25 s on 16 vCPUs (AMD EPYC)."]}}